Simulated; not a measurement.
{"formula": "Er6CoBr10", "space_group": "P-1", "property": "electric field gradients and quadrupole couplings", "method": {"name": "r²SCAN+rVV10", "program": "our DFT code", "known_error": "In our tests on 74 crystals, none a known magnet or with a U, 83 quadrupole couplings lay typically 10% from the measured ones, but small ones can be far off, and in four salts with nearly degenerate d orbitals Fe's Mössbauer splittings were mostly 1.6 to 3 times too large."}, "notes": ["The gradients are for atoms at rest. Vzz is the tensor's principal value of largest size. A coupling is the size of eQVzz/h, for the isotope's tabulated quadrupole moment Q (Stone, IAEA, INDC(NDS)-0833, 2021). A site's number counts its element's sites in the structure's order.", "The gradients are those of the magnetic state, whose order, uneven filling of the orbitals or slight distortion can give a site a gradient or an asymmetry that the structure's symmetry forbids. Where it makes a site's atoms differ, the largest is given. An NQR line leaves out the hyperfine field of that order, which would split it.", "Any hyperfine field from the 4f moments of Er is left out.", "The remaining notes are on the crystal's structure and ground state.", "Er is calculated as trivalent, with its 4f electrons held in the core, so their moment and levels are left out. Its PAW file is pslibrary's, regenerated with an added f projector that was set by agreement with VASP.", "r²SCAN+rVV10 can choose the wrong magnetic order, or give one to a crystal that really has none."], "caution": "Some of these results are doubtful; see the notes after them.", "values": {"sites": {"Er1": {"Vzz_1e21_V_per_m2": null}, "Er2": {"Vzz_1e21_V_per_m2": null}, "Er3": {"Vzz_1e21_V_per_m2": null}, "Co": {"Vzz_1e21_V_per_m2": 10.9, "asymmetry": 0.07, "isotope": "59Co", "quadrupole_coupling_size_MHz": 111, "highest_NQR_line_MHz": 23.8}, "Br1": {"Vzz_1e21_V_per_m2": -11.8, "asymmetry": 0.85, "Vzz_axis": "at 89° to its shortest bond (to Er)", "isotope": "79Br", "quadrupole_coupling_size_MHz": 87.9, "highest_NQR_line_MHz": 49.0}, "Br2": {"Vzz_1e21_V_per_m2": 3.41, "asymmetry": 0.24, "Vzz_axis": "along a", "isotope": "79Br", "quadrupole_coupling_size_MHz": 25.4, "highest_NQR_line_MHz": 12.8}, "Br3": {"Vzz_1e21_V_per_m2": -11.9, "asymmetry": 0.83, "Vzz_axis": "at 86° to its shortest bond (to Er)", "isotope": "79Br", "quadrupole_coupling_size_MHz": 89.1, "highest_NQR_line_MHz": 49.4}, "Br4": {"Vzz_1e21_V_per_m2": -6.49, "asymmetry": 0.51, "Vzz_axis": "at 89° to its shortest bond (to Er)", "isotope": "79Br", "quadrupole_coupling_size_MHz": 48.4, "highest_NQR_line_MHz": 25.2}, "Br5": {"Vzz_1e21_V_per_m2": 6.03, "asymmetry": 0.21, "Vzz_axis": "towards a neighbouring Er", "isotope": "79Br", "quadrupole_coupling_size_MHz": 45.0, "highest_NQR_line_MHz": 22.7}}}, "structure": {"cell": {"a": 7.11, "b": 8.77, "c": 8.919, "alpha": 108.28, "beta": 97.33, "gamma": 105.54}, "sites": [["Er", "2i", 0.0289, 0.7131, 0.9134], ["Er", "2i", 0.1201, 0.0433, 0.7517], ["Er", "2i", 0.3629, 0.1362, 0.1775], ["Co", "1a", 0, 0, 0], ["Br", "2i", 0.088, 0.3739, 0.8204], ["Br", "2i", 0.2064, 0.7325, 0.6442], ["Br", "2i", 0.2656, 0.0899, 0.4661], ["Br", "2i", 0.3597, 0.4648, 0.2771], ["Br", "2i", 0.4499, 0.8141, 0.0893]], "relaxed_in": "r²SCAN+rVV10", "starting_structure": "a calculated one from the Materials Project"}, "ground_state": {"method": "r²SCAN+rVV10", "program": "our DFT code", "energy_above_hull_meV_per_atom": 0, "magnetic_order_without_4f_moments": "ferromagnetic", "kind_of_order_is_decided_in_this_method": false}, "notes_on_the_results": {"notes": ["In 10²¹ V/m², Vzz comes out as −4.85 (asymmetry 0.81) at Er1, −15.0 (asymmetry 0.44) at Er2 and −16.2 (asymmetry 0.53) at Er3. That isn't given as a value, since the 4f electrons are frozen as a round shell, which leaves out their own gradient.", "By Löwdin's projections, Br1's p orbital along the axis of Vzz holds 1.87 electrons, and the two across it 1.76 each on average; Br3's p orbital along the axis of Vzz holds 1.87 electrons, and the two across it 1.76 each on average; Br4's p orbital along the axis of Vzz holds 1.84 electrons, and the two across it 1.77 each on average. These counts move charge from anions to cations, so they compare only between sites with like neighbours, and to about 0.03 electron. In our tests an imbalance of under 0.2 electron followed the gradient poorly.", "Where the asymmetry is near 1, Vzz's sign and axis say little.", "The remaining notes are on the crystal's structure and ground state.", "The magnetic order is undecided, since the lowest states are too close to rank with confidence.", "The gap depends on the order: in r²SCAN+rVV10 and on the same k-points, another state, with opposed spins and no net moment, has a gap that is 0.11 eV wider.", "In r²SCAN+rVV10, a gap as narrow as this crystal's is often half the real one, or less."]}, "run_times": {"this_property": ["Our DFT code, r²SCAN+rVV10 single point with electric field gradients (17 atoms, 96 k-points, spin-polarised): 3.6 min on 16 vCPUs (AMD EPYC).", "Our DFT code, r²SCAN+rVV10 single point (17 atoms, 96 k-points, spin-polarised): 1.8 min on 16 vCPUs (AMD EPYC).", "Together these used 87 vCPU-minutes."]}}